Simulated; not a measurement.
{"material": "Rh3Pb2S2", "space_group": "R-3m (166)", "method": "Plane-wave PAW DFT in our DFT code, on a perfect, fully ordered crystal, which may really be disordered, or stable only at another pressure or temperature. The main method, r²SCAN, relaxed it at 0 K within its space group, and searched its primitive cell for a lower electronic or magnetic state. Its Fermi surface is in r²SCAN, PBEsol, LAK (the meta-GGA of Lebeda, Aschebrock and Kümmel), HSE06 and r²SCAN with spin–orbit coupling, all from that structure and any moments, with no further search. Spin–orbit coupling is left out unless it's named. The interpolated bands were cut into sheets at a row of energies, for a thermal mean at 295 K, and Chambers's formula was summed over the electrons' semiclassical orbits on them, without magnetic breakdown. Except in any section on phonons, the scattering isn't calculated. Every state is assumed to have either the same mean free path λ or the same relaxation time, whose size then cancels from the weak-field Hall coefficient.", "definitions": "The Hall tensor R is that of E = (R B) × J, and is negative for electrons. Its mean is a third of its trace. The Hall density is 1/|eR|, from that mean, and counts the carriers only for a single round pocket. ρλ is the resistivity times an equal path, and its mean is that of the mean conductivity. The Hall mobility is the size of the mean R over the mean resistivity, so in an anisotropic metal it mixes directions. It's left out where the anisotropy is extreme, or puts it above the mobility for every choice of axes. The ballistic conductance is per area of the named plane. x lies along a, y in the plane of a and b, and z at right angles to both.", "tests": "Our tests, as shares of a Hall tensor's largest component (or of 0.5e-10 m³/C, if that is more), for assumed scattering: in the main method, finer meshes and sheets moved about 4,000 metals' tensors at 0 K by a median 0.3%, about one in 100 by over 10%, and the worst by 56%. Our own sum over the triangles stands in for the orbits where the usual sheets failed, where ρλ differs over tenfold between directions, or where the tensors at 0 and 295 K lie very far apart. In PBEsol, VASP with BoltzTraP2 repeated 131 cells of up to 8 atoms within a median 2.5% for equal paths and 5% for equal times, though a tenth were over about 20% off, and the worst 73%. The finer settings moved the mean transverse magnetoresistance at 100 T nm by a median 0.3% of itself and up to 20%, where it's over 0.001%. HSE06's k-mesh is twice as coarse as the others', and neither it nor the phonons' meshes were tested.", "lab_check": "Our Hall coefficients missed their lab check, which was fixed beforehand for equal paths. In 15 nonmagnetic compounds at room temperature, two of them silicides and none an aluminide, the main method's differed from the measured ones by a median 59%, with one sign wrong, and 5 of 14 elements' signs were wrong too. For equal times the compounds' differed by 57%, with no sign wrong. With the phonons' own scattering they differed by 39%, with no sign wrong, in the 14 that gave a value. Most of the measurements are of films or were read off figures, and three doubtful ones were left out. Other studies of three of our worst misses, which we looked for only afterwards, differ from those used by up to tenfold and lie nearer to ours, so these figures may overstate our errors up to twofold.", "series": ["Crystals in R-3m with 3 Rh, 2 S and 1+1 X in the primitive cell: Hall coefficients"], "doubts": ["Some of these results are doubtful; see the notes after them."], "with_the_phonons'_scattering": "Its phonons weren't calculated, so its stability is unchecked too.", "Hall_coefficient_at_295_K_for_assumed_scattering_1e-10_m3_C": {"r²SCAN": {"equal_mean_free_paths": {"field along a": -6.53, "field along c": -2.96, "mean": -5.34}, "equal_relaxation_times": {"field along a": -5.86, "field along c": -0.484, "mean": -4.07}}, "PBEsol": {"equal_mean_free_paths": {"field along a": -6.46, "field along c": -2.36, "mean": -5.09}, "equal_relaxation_times": {"field along a": -6.09, "field along c": -0.489, "mean": -4.23}}, "LAK": {"equal_mean_free_paths": {"field along a": -5.81, "field along c": -2.44, "mean": -4.69}, "equal_relaxation_times": {"field along a": -4.72, "field along c": 1.12, "mean": -2.77}}, "HSE06": {"equal_mean_free_paths": {"field along a": -1.72, "field along c": -2.76, "mean": -2.07}, "equal_relaxation_times": {"field along a": -1.73, "field along c": 0.788, "mean": -0.893}}, "r²SCAN with spin–orbit coupling": {"equal_mean_free_paths": {"field along a": -5.78, "field along c": -2.74, "mean": -4.77}, "equal_relaxation_times": {"field along a": -4.8, "field along c": 0.228, "mean": -3.12}}}, "its_mean_for_equal_paths": {"sign": "All 5 methods with a value have it negative, though they share that assumption.", "range_across_methods_1e-10_m3_C": 3.27, "as_percent_of_their_mean_size": 74.0}, "from_that_mean": {"r²SCAN": {"sign": "as of electrons", "Hall_density_1e22_per_cm3": 1.17, "Hall_density_per_atom": 0.222, "Hall_mobility_for_each_nm_of_path_cm2_V_s": 2.39}, "PBEsol": {"sign": "as of electrons", "Hall_density_1e22_per_cm3": 1.23, "Hall_density_per_atom": 0.233, "Hall_mobility_for_each_nm_of_path_cm2_V_s": 2.38}, "LAK": {"sign": "as of electrons", "Hall_density_1e22_per_cm3": 1.33, "Hall_density_per_atom": 0.253, "Hall_mobility_for_each_nm_of_path_cm2_V_s": 1.96}, "HSE06": {"sign": "as of electrons", "Hall_density_1e22_per_cm3": 3.02, "Hall_density_per_atom": 0.575, "Hall_mobility_for_each_nm_of_path_cm2_V_s": 0.818}, "r²SCAN with spin–orbit coupling": {"sign": "as of electrons", "Hall_density_1e22_per_cm3": 1.31, "Hall_density_per_atom": 0.249, "Hall_mobility_for_each_nm_of_path_cm2_V_s": 2.12}}, "by_band_in_r²SCAN_for_equal_paths": {"about": "The bands near the Fermi level, upwards in energy, but for those with next to no part. Two that a screw axis sticks together on a face of the zone count as one.", "bands": [{"percent_of_the_conductivity": 0.1, "part_of_the_mean_Hall_coefficient_1e-10_m3_C": 0.092}, {"percent_of_the_conductivity": 0.1, "part_of_the_mean_Hall_coefficient_1e-10_m3_C": 0.1}, {"percent_of_the_conductivity": 86.1, "part_of_the_mean_Hall_coefficient_1e-10_m3_C": -0.929}, {"percent_of_the_conductivity": 13.7, "part_of_the_mean_Hall_coefficient_1e-10_m3_C": -4.6}]}, "magnetoresistance": {"about": "The rise of the resistivity in a field, in % and to no finer than 0.001, for equal paths. It depends only on the field times the path. A mean is over fields and currents along x, y and z. These values have no lab check.", "transverse_mean": {"r²SCAN": {"100 T nm": 1.6, "1000 T nm": 44.0}, "PBEsol": {"100 T nm": 1.8, "1000 T nm": 44.0}, "LAK": {"100 T nm": 1.4, "1000 T nm": 41.0}, "HSE06": {"100 T nm": 1.1, "1000 T nm": 31.0}, "r²SCAN with spin–orbit coupling": {"100 T nm": 1.6, "1000 T nm": 44.0}}, "longitudinal_mean": {"r²SCAN": {"100 T nm": 1.1, "1000 T nm": 28.0}, "PBEsol": {"100 T nm": 1.3, "1000 T nm": 29.0}, "LAK": {"100 T nm": 0.88, "1000 T nm": 27.0}, "HSE06": {"100 T nm": 0.74, "1000 T nm": 29.0}, "r²SCAN with spin–orbit coupling": {"100 T nm": 1.0, "1000 T nm": 26.0}}, "in_r²SCAN_at_100_T_nm": {"field along x": {"current along x": 0.87, "current along y": 1.2, "current along z": 2.8}, "field along y": {"current along x": 1.2, "current along y": 0.9, "current along z": 2.9}, "field along z": {"current along x": 0.92, "current along y": 0.92, "current along z": 1.6}}}, "Fermi_surface": {"r²SCAN": {"rho_lambda_1e-16_ohm_m2": {"along a": 21.3, "along c": 24.7, "mean": 22.3}, "mean_speed_1e5_m_s": 3.58, "ballistic_conductance_1e15_S_m2": {"(0001)": 0.321, "(10-10)": 0.346, "(11-20)": 0.344, "(10-11)": 0.349}}, "PBEsol": {"rho_lambda_1e-16_ohm_m2": {"along a": 20.9, "along c": 22.6, "mean": 21.4}, "mean_speed_1e5_m_s": 3.66, "ballistic_conductance_1e15_S_m2": {"(0001)": 0.344, "(10-10)": 0.358, "(11-20)": 0.354, "(10-11)": 0.36}}, "LAK": {"rho_lambda_1e-16_ohm_m2": {"along a": 21.9, "along c": 29.3, "mean": 23.9}, "mean_speed_1e5_m_s": 3.37, "ballistic_conductance_1e15_S_m2": {"(0001)": 0.281, "(10-10)": 0.33, "(11-20)": 0.329, "(10-11)": 0.332}}, "HSE06": {"rho_lambda_1e-16_ohm_m2": {"along a": 22.8, "along c": 32.3, "mean": 25.3}, "mean_speed_1e5_m_s": 3.75, "ballistic_conductance_1e15_S_m2": {"(0001)": 0.261, "(10-10)": 0.315, "(11-20)": 0.318, "(10-11)": 0.318}}, "r²SCAN with spin–orbit coupling": {"rho_lambda_1e-16_ohm_m2": {"along a": 21.3, "along c": 25.4, "mean": 22.5}, "mean_speed_1e5_m_s": 3.34, "ballistic_conductance_1e15_S_m2": {"(0001)": 0.314, "(10-10)": 0.345, "(11-20)": 0.344, "(10-11)": 0.347}}}, "at_0_K": {"Hall_coefficient_1e-10_m3_C": {"r²SCAN": {"equal_mean_free_paths": {"field along a": -6.79, "field along c": -2.87, "mean": -5.48}, "equal_relaxation_times": {"field along a": -6.22, "field along c": -0.903, "mean": -4.45}}}, "largest_change_of_a_component_with_finer_meshes_and_sheets_in_r²SCAN": {"equal_mean_free_paths": {"1e-10_m3_C": 0.012, "percent_of_the_largest_component": 0.2}, "equal_relaxation_times": {"1e-10_m3_C": 0.02, "percent_of_the_largest_component": 0.3}}}, "copper_calculated_likewise": {"Hall_coefficient_at_295_K_1e-10_m3_C": {"with_the_phonons'_scattering": {"r²SCAN": -0.399, "PBEsol": -0.389, "RPBE": -0.477}, "equal_mean_free_paths": {"r²SCAN": -0.357, "PBEsol": -0.358, "LAK": -0.35, "HSE06": -0.375}, "equal_relaxation_times": {"r²SCAN": -0.452, "PBEsol": -0.453, "LAK": -0.444, "HSE06": -0.472}}, "transverse_magnetoresistance_at_100_T_nm_percent": {"r²SCAN": 0.027, "PBEsol": 0.027, "LAK": 0.027, "HSE06": 0.028}}, "structure_in_r²SCAN": {"conventional_cell": {"lengths_A": [5.7535, 5.7535, 13.9361], "angles_deg": [90.0, 90.0, 120.0]}, "primitive_vectors_A": [[2.8767, 1.6609, 4.6454], [-2.8767, 1.6609, 4.6454], [0.0, -3.3218, 4.6454]], "fractional_sites": [["Rh", 0.0, 0.0, 0.5], ["Rh", 0.5, 0.0, 0.0], ["Rh", 0.0, 0.5, 0.0], ["Pb", 0.0, 0.0, 0.0], ["Pb", 0.5, 0.5, 0.5], ["S", 0.2825, 0.2825, 0.2825], ["S", 0.7175, 0.7175, 0.7175]]}, "notes_on_the_results": {"doubts": ["In HSE06 the program warned of a possible lower state, with a gap or unpaired spins, though true metals can get that warning too. None was searched for."]}, "run_times": ["r²SCAN relaxation of the crystal, with a search for lower electronic states, in our DFT code (7 atoms): 71 s on 32 vCPUs (AMD EPYC).", "r²SCAN Fermi sheets at 295 K, with their orbits in a magnetic field, in our DFT code (7 atoms): 234 s on 16 vCPUs (Intel Xeon).", "r²SCAN Fermi sheets at 0 K, with their orbits in a magnetic field, in our DFT code, 2 runs (7 atoms): 32 to 47 s each on 16 vCPUs (Intel Xeon).", "PBEsol Fermi sheets at 295 K, with their orbits in a magnetic field, in our DFT code (7 atoms): 221 s on 16 vCPUs (Intel Xeon).", "LAK Fermi sheets at 295 K, with their orbits in a magnetic field, in our DFT code (7 atoms): 80 s on 16 vCPUs (Intel Xeon).", "HSE06 Fermi sheets at 295 K, with their orbits in a magnetic field, in our DFT code (7 atoms): 166 s on 16 vCPUs (Intel Xeon).", "r²SCAN with spin–orbit coupling Fermi sheets at 295 K, with their orbits in a magnetic field, in our DFT code (7 atoms): 116 s on 16 vCPUs (AMD EPYC)."]}